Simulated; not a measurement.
{"formula": "BaPd2SnSb", "space_group": "P4/nmm", "property": "electric field gradients and quadrupole couplings", "method": {"name": "r²SCAN", "program": "our DFT code", "known_error": "In our tests on 74 crystals, 83 quadrupole couplings of various elements lay typically 10% from the measured ones, and within 25% four times in five, though small ones can be far off."}, "notes": ["The gradients are for atoms at rest. Vzz is the tensor's principal value of largest size. A coupling is the size of eQVzz/h, for the isotope's tabulated quadrupole moment Q (Stone, IAEA, INDC(NDS)-0833, 2021). A site's number counts its element's sites in the structure's order.", "Spin–orbit coupling is left out, which can move the gradients at and beside Sn and Sb. In our tests it moved some heavy elements' by next to nothing, and Bi's in Bi₂Se₃ by over half."], "caution": "Some of these results are doubtful; see the notes after them.", "structure": {"origin_choice": 2, "cell": {"a": 4.866, "c": 10.445}, "sites": [["Ba", "2c", 0.25, 0.25, 0.2508], ["Pd", "2a", 0.75, 0.25, 0], ["Pd", "2c", 0.25, 0.25, 0.6219], ["Sn", "2c", 0.25, 0.25, 0.8873], ["Sb", "2b", 0.75, 0.25, 0.5]], "relaxed_in": "r²SCAN", "starting_structure": "a calculated one from the Open Quantum Materials Database"}, "values": {"sites": {"Ba": {"Vzz_1e21_V_per_m2": -1.35, "asymmetry": 0.0, "isotope": "137Ba", "quadrupole_coupling_size_MHz": 7.72, "highest_NQR_line_MHz": 3.86}, "Pd1": {"Vzz_1e21_V_per_m2": 6.54, "asymmetry": 0.0, "isotope": "105Pd", "quadrupole_coupling_size_MHz": 104, "highest_NQR_line_MHz": 31.3}, "Pd2": {"Vzz_1e21_V_per_m2": null}, "Sn": {"Vzz_1e21_V_per_m2": -3.03, "asymmetry": 0.0}, "Sb": {"Vzz_1e21_V_per_m2": -24.3, "asymmetry": 0.0, "Vzz_axis": "along c", "isotope": "121Sb", "quadrupole_coupling_size_MHz": 319, "highest_NQR_line_MHz": 95.8}}}, "ground_state": {"method": "r²SCAN", "program": "our DFT code", "energy_above_hull_meV_per_atom": 40, "magnetic_order": "none"}, "notes_on_the_results": {"notes": ["In 10²¹ V/m², Vzz comes out as −0.63 (asymmetry 0.00) at Pd2. That isn't given as a value, since it changes much with the k-points.", "By Löwdin's projections, Sb's p orbital along the axis of Vzz holds 1.28 electrons, and the two across it 1.05 each on average. These counts move charge from anions to cations, so they compare only between sites with like neighbours, and to about 0.03 electron. In our tests such counts followed large changes of a gradient, but not always those of about 10%.", "The gradient at Pd1 is what is left of large parts that cancel. In our repeats of gradients over 0.3 × 10²¹ V/m² that passed our other checks, our DFT code's and VASP's sizes differed by over a quarter at 3 of 36 sites of Pd and 12 of 55 of Pt.", "At Ba, Pd1 and Sn, a coarser mesh of k-points may change the gradient by up to a quarter, or by 0.04 × 10²¹ V/m² where it is small.", "The remaining notes are on the crystal's structure and ground state.", "The crystal lies 40 meV per atom above another structure of this formula, one from OQMD in space group P2_1/m."]}, "run_times": {"this_property": ["Our DFT code, r²SCAN single point with electric field gradients (10 atoms, 1,620 k-points): 23 s on 16 vCPUs (Intel Xeon).", "Our DFT code, r²SCAN single point with electric field gradients (10 atoms, 726 k-points): 1.7 min on 4 vCPUs (Intel Xeon).", "Our DFT code, r²SCAN single point (10 atoms, 384 k-points): 54 s on 4 vCPUs (Intel Xeon).", "Together these used 17 vCPU-minutes."]}}